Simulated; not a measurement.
{"series": "MoO(acac)2* → MoO(acac)* + acac* (acac is acetylacetonate, C5H7O2), on the clean faces of conductors", "what_changes": "the face", "about": "These values are gathered from the members' own records, and the series may have further members that aren't given here. A pair of members is compared in the methods that have both. The methods disagree on it if two put it in opposite orders, each by more than any stated margin, and it's otherwise too close to tell if one is within that margin. Signs are counted likewise. A percentage is null where the mean size is within the margin. Agreement between methods doesn't show that they're right.", "quantities": [{"quantity": "the reaction's energy, in eV", "methods_and_checks": ["Plane-wave PAW DFT. rev-vdW-DF2 made the structures and vibrations, from starts that learned potentials proposed, and r²SCAN+rVV10, optB88-vdW and RPBE are single points on those structures. optB88-vdW is close kin to rev-vdW-DF2, so their agreement shows little, and RPBE has no dispersion, so it binds large fragments too weakly. A star marks what is adsorbed. Each fragment is alone in its cell on a clean face, where a film that grows is crowded and rough. Energies are electronic, with no zero-point energy unless they say so. Against 9 binding energies of H, O and small molecules on Ru, Rh and Ir, derived from measurements, the mean absolute error was 0.33 eV (29% of the mean size) in rev-vdW-DF2, 0.49 (43%) in r²SCAN+rVV10, 0.33 (29%) in optB88-vdW and 0.29 (25%) in RPBE. In rev-vdW-DF2, all of them were too strong. RPBE's error is mostly that of NH₃ and two alkanes, which it binds too weakly or not at all. In rev-vdW-DF2, 7 differences between them of over 0.2 eV (0.61 on average) were 25% off, and 100% had the right sign. So rev-vdW-DF2 missed our pass mark (0.2 eV and 25%, with differences under 50% off and 85% right in sign). Trends between faces are barely tested. No measured case had a halogen, a precursor or a large ligand, or was on Mo or a compound. In all 26 whole reactions that were checked against tabulated enthalpies (of metal halides, carbonyls and RuO₄), all four methods put the way from the gaseous precursor to the film too far uphill, by a mean 1.6 to 1.9 eV a molecule (47% to 57% of the mean size). Their spread doesn't show this error, and how it's shared among the steps is unknown."], "members": [{"member": "Mo(110)", "rev-vdW-DF2": -0.81, "r²SCAN+rVV10": -0.89, "optB88-vdW": -0.86, "RPBE": -1.17}, {"member": "Mo(111)", "rev-vdW-DF2": -0.48, "r²SCAN+rVV10": -0.51, "optB88-vdW": -0.46, "RPBE": -0.54}, {"member": "Mo(321)", "rev-vdW-DF2": -1.36, "r²SCAN+rVV10": -1.42, "optB88-vdW": -1.39, "RPBE": -1.66}], "agreement": {"margin": 0.05, "all methods but RPBE": {"on_each_member's_sign": {"agree": 3, "disagree": 0}, "on_each_pair's_order": {"agree": 3, "disagree": 0}}, "all methods": {"on_each_member's_sign": {"agree": 3, "disagree": 0}, "on_each_pair's_order": {"agree": 3, "disagree": 0}}, "r²SCAN+rVV10 against rev-vdW-DF2": {"on_each_member's_sign": {"agree": 3, "disagree": 0}, "on_each_pair's_order": {"agree": 3, "disagree": 0}, "mean_difference": -0.0567, "mean_absolute_difference_as_percent_of_the_mean_size": 6.4, "mean_absolute_difference_in_changes_between_members_as_percent_of_their_mean_size": 5.7}, "optB88-vdW against rev-vdW-DF2": {"on_each_member's_sign": {"agree": 3, "disagree": 0}, "on_each_pair's_order": {"agree": 3, "disagree": 0}, "mean_difference": -0.02, "mean_absolute_difference_as_percent_of_the_mean_size": 3.8, "mean_absolute_difference_in_changes_between_members_as_percent_of_their_mean_size": 8.0}, "RPBE against rev-vdW-DF2": {"on_each_member's_sign": {"agree": 3, "disagree": 0}, "on_each_pair's_order": {"agree": 3, "disagree": 0}, "mean_difference": -0.24, "mean_absolute_difference_as_percent_of_the_mean_size": 27.2, "mean_absolute_difference_in_changes_between_members_as_percent_of_their_mean_size": 34.1}}}, {"quantity": "the barrier, as the rise from the reactants to the highest of them, the top and the products, in eV", "methods_and_checks": ["Plane-wave PAW DFT. rev-vdW-DF2 made the structures and vibrations, from starts that learned potentials proposed, and r²SCAN+rVV10, optB88-vdW and RPBE are single points on those structures. optB88-vdW is close kin to rev-vdW-DF2, so their agreement shows little, and RPBE has no dispersion, so it binds large fragments too weakly. A star marks what is adsorbed. Each fragment is alone in its cell on a clean face, where a film that grows is crowded and rough. Energies are electronic, with no zero-point energy unless they say so. Against 15 barriers of small molecules on Ru, Rh, Ir and NiAl, derived from measurements (three are those of functionals that match molecular beams, one of them RPBE), the mean absolute error was 0.41 eV (46% of the mean size) in rev-vdW-DF2, 0.50 (55%) in r²SCAN+rVV10, 0.35 (39%) in optB88-vdW and 0.16 (18%) in RPBE. On average rev-vdW-DF2 put the 7 from the gas 0.56 eV (77%) too low, the 5 splittings on the surface 0.29 eV (31%) too low and the 3 recombinations 0.28 eV (22%) too high. In rev-vdW-DF2, 29 differences between them of over 0.2 eV (0.87 on average) were 58% off, and 86% had the right sign. So rev-vdW-DF2 missed our pass mark (0.2 eV and 25%, with differences under 50% off and 85% right in sign). RPBE met it. Trends between faces are barely tested. No measured case had a halogen, a precursor or a large ligand, or was on Mo or a silicide. In all 26 whole reactions that were checked against tabulated enthalpies (of metal halides, carbonyls and RuO₄), all four methods put the way from the gaseous precursor to the film too far uphill, by a mean 1.6 to 1.9 eV a molecule (47% to 57% of the mean size). Their spread doesn't show this error, and how it's shared among the steps is unknown."], "members": [{"member": "Mo(110)", "rev-vdW-DF2": 0.5, "r²SCAN+rVV10": 0.56, "optB88-vdW": 0.38, "RPBE": 0.2}, {"member": "Mo(111)", "note": "On a rigid slab the saddle has no imaginary mode, so its lowest one is left out of the rates. ", "rev-vdW-DF2": 0.26, "r²SCAN+rVV10": 0.3, "optB88-vdW": 0.34, "RPBE": 0.55}, {"member": "Mo(321)", "r²SCAN+rVV10": 0.72, "optB88-vdW": 0.74, "RPBE": 0.69}]}]}